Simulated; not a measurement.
{"formula": "Pd12Ga3Al", "space_group": "P4/mmm", "property": "orbital make-up of the electronic states", "method": {"name": "r²SCAN, with Löwdin's projections of the states", "program": "our DFT code", "known_error": "In our tests on 61 crystals, our DFT code and VASP agreed within 0.05 eV on a centre and 1 point on a share nine times in ten, but another choice of orbitals often changes a share by 10 to 60% of itself, and typically moves a centre by 0.1 eV, or by 0.3 for an early metal's d and 0.7 for a metal's p."}, "notes": ["Our DFT code projects the states on free atoms' orbitals, made orthogonal by Löwdin's method, and our own script averages over energy, so counts and shares are approximate.", "A shell's centre is the mean energy of the middle 80% of its filled states, over all its element's atoms, and its marks are the means around their 10% and 90% points. Its count includes its share of the bonds, so a formally empty shell has one too.", "Energies are from the Fermi level, and states are counted down to −12 eV, or −17 for Ga 4s, Ga 4p and Al 3p. A shell may have gaps between its marks, so its centre is a mean and needn't be a level. Weight in a distant band can pull a mark far out, and the centre too.", "Densities of states are of both spins, and are converged to about 5%, except beside narrow peaks and in dips. Those at the Fermi level are averaged over about 0.1 eV, so beside a steep edge they take in its tail.", "The rest of the states lies in shells that aren't named, such as most elements' outer s, or in no orbital, as between the atoms. Most metals' empty p shells aren't projected on, so their neighbours' counts and shares take in part of that weight."], "values": {"filled_shells": {"Pd 4d": {"electrons_per_atom": 9.3, "centre_eV": -2.75, "lower_mark_eV": -4.7, "upper_mark_eV": -0.8}, "Ga 4s": {"electrons_per_atom": 1.2, "centre_eV": -6.44, "lower_mark_eV": -8.4, "upper_mark_eV": -0.6}, "Ga 4p": {"electrons_per_atom": 1.9, "centre_eV": -3.84, "lower_mark_eV": -5.8, "upper_mark_eV": -1.3}, "Al 3p": {"electrons_per_atom": 1.9, "centre_eV": -3.91, "lower_mark_eV": -5.9, "upper_mark_eV": -1.3}}, "states_at_the_fermi_level_per_eV_per_atom": 0.79, "mean_states_per_eV_per_atom_in_ranges_from_the_fermi_level": {"−1.5 to 0 eV": 1.21, "−0.3 to 0 eV": 1.04, "0 to 0.3 eV": 0.58, "0 to 1.5 eV": 0.24}, "shares_at_the_fermi_level_percent": {"Pd 4d": 79, "Ga 4s": 5, "Ga 4p": 4, "Al 3p": 1, "the rest": 12}, "states_at_the_fermi_level_per_eV_per_atom_of_its_element": {"Pd 4d": 0.83, "Ga 4s": 0.21, "Ga 4p": 0.15, "Al 3p": 0.14}}, "structure": {"cell": {"a": 3.88, "c": 15.542}, "sites": [["Pd", "1a", 0, 0, 0], ["Pd", "1b", 0, 0, 0.5], ["Pd", "2g", 0, 0, 0.2509], ["Pd", "4i", 0, 0.5, 0.1253], ["Pd", "4i", 0, 0.5, 0.3763], ["Ga", "1c", 0.5, 0.5, 0], ["Ga", "2h", 0.5, 0.5, 0.2494], ["Al", "1d", 0.5, 0.5, 0.5]], "relaxed_in": "r²SCAN", "starting_structure": "a calculated one from the Alexandria database"}, "ground_state": {"method": "r²SCAN", "program": "our DFT code", "energy_above_hull_meV_per_atom": 60, "magnetic_order": "none"}, "notes_on_the_results": {"notes": ["Within 1.5 eV of the Fermi level the density of states, per eV and atom and averaged over about 0.1 eV, is highest (2.18) at the lower end of that range. Within 1.5 eV of the Fermi level it is lowest (0.11) at +1.05 eV."]}, "run_times": {"this_property": ["Our DFT code, r²SCAN single point with density of states (16 atoms, 243 k-points, 1,445-point k-mesh for the density of states): 42 s on 16 vCPUs (Intel Xeon)."]}}